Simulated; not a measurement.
{"formula": "CsRu2O8", "space_group": "R-3m", "property": "band gap", "method": {"name": "HSE06, without phonons or spin–orbit coupling", "program": "dft", "known_error": "In our tests HSE06 and r²SCAN disagreed on which magnets are half-metals, as on Co₂MnSi and Co₂FeSi, and we have no test of one spin's gap against measurement."}, "notes": ["HSE06 exaggerates a metal's splitting of the spins, and can make a half-metal of one that really has no such gap, or no moments.", "The calculation keeps the crystal's symmetry, so it could miss a gap that needs orbitals or charges to order, or atoms to pair.", "Spin–orbit coupling, which is left out, can open a gap in a partly filled 4d or 5d shell.", "An atomic sphere holds only a third to three quarters of a 4d or 5d ion's spin.", "The remaining notes are on the crystal's structure and ground state.", "Without a U, r²SCAN can turn an insulating oxide or halide with moments into a metal.", "r²SCAN can give a metal moments that are too large, or that the real one lacks, and can choose the wrong order."], "structure": {"cell": {"a": 5.832, "c": 20.975}, "sites": [["Cs", "3a", 0, 0, 0], ["Ru", "6c", 0, 0, 0.2302], ["O", "6c", 0, 0, 0.1488], ["O", "18h", 0.158, 0.842, 0.2585]], "relaxed_in": "r²SCAN", "starting_structure": "a calculated one from the Alexandria database"}, "values": {"band_gap_eV": 0.0, "gap_of_one_spin_eV": 3.74, "sizes_of_the_largest_moments_within_atomic_spheres_μB": {"Ru": 0.2}}, "ground_state": {"method": "r²SCAN", "program": "dft", "energy_above_hull_meV_per_atom": 26, "band_gap_eV": 0.0, "magnetic_order": "ferromagnetic"}, "notes_on_the_results": {"notes": ["It is a half-metal in HSE06: the minority spin has a gap of 3.74 eV, with the Fermi level about 3.1 eV above the gap's lower edge.", "In r²SCAN it is a half-metal too.", "The remaining notes are on the crystal's structure and ground state.", "The crystal's relaxation began in space group C2/m with 11 atoms in the primitive cell, and ended within 0.03 Å of the higher symmetry of space group R-3m.", "The ground state's Fermi level lies about 0.2 eV above a gap of about 2.6 eV, with 1 electron between them for every 11 atoms."]}, "run_times": {"this_property": ["HSE06 single point with band energies, 2 runs (11 atoms, 75 k-points, bands at 11 k-points, spin-polarised): 68 to 88 s each on 16 vCPUs (Intel Xeon).", "PBEsol+U single point, 4 runs (11 atoms, 12 k-points, spin-polarised): 5 to 11 s each on 4 vCPUs (Intel Xeon), summing to 30 s.", "PBEsol+U search for the lowest filling of the orbitals (11 atoms, 12 k-points, spin-polarised, light settings): 2.4 min on 4 vCPUs (Intel Xeon).", "Together these used 53 vCPU-minutes."]}}